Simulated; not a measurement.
{"formula": "InGa3N4", "space_group": "P-43m", "property": "point defect", "of": {"defect": "Si on Ga's site"}, "method": {"name": "DD-RSH-CAM supercell at one k-point, with the atoms held where r²SCAN left them after a search in PBEsol, and corrected for its size", "program": "VASP 6.6.1, with our DFT code for the band gap and the permittivities, and pydefect 0.10.1 for the correction", "known_error": "Seventeen donors' levels were 0.19 eV from measured ones on average, but the six deeper than 0.1 eV were 0.4 off and the worst 1.7."}, "notes": ["Charges from +1 to −1 were calculated, in a supercell of 72 atoms whose images lie 10.3 Å apart. There, at one mean-value k-point, away from Γ, VASP relaxed nine defect structures with PBEsol, and then, with r²SCAN, the best at each charge that the defect held. A relaxation stops, often at its first step in the second functional, once it is predicted to gain under 4 meV more in the first or 8 meV in the second, and that gain is counted. One that runs out of steps may have up to 50 meV left. The size correction (after Kumagai and Oba) uses a static permittivity of 11.0.", "Only the nearest neighbours are listed, so longer bonds may be left out.", "A shallow level's depth isn't the hybrid's own, since the model takes its mass and permittivity from the study in r²SCAN.", "The remaining notes are on the crystal's structure and ground state.", "The gap in r²SCAN is typically 20 to 30% too narrow, by our tests."], "caution": "Some of these results are doubtful; see the notes after them.", "structure": {"cell": {"a": 4.623}, "sites": [["In", "1a", 0, 0, 0], ["Ga", "3c", 0, 0.5, 0.5], ["N", "4e", 0.2645, 0.2645, 0.2645]], "relaxed_in": "r²SCAN", "starting_structure": "a calculated one from the Alexandria database"}, "values": {"host_band_gap_eV": 2.39, "stable_charges": [1, 0], "further_charges_may_be_stable": true, "transition_levels": [{"charges": "+1/0", "above_valence_band_eV": 2.38, "below_conduction_band_eV": 0.02, "kind": "shallow donor"}]}, "ground_state": {"method": "r²SCAN", "program": "our DFT code", "energy_above_hull_meV_per_atom": 55, "magnetic_order": "none"}, "notes_on_the_results": {"notes": ["VASP then ran DD-RSH-CAM on two of the defect's structures and on the perfect cell, with the atoms held. Those are the states that were stable in r²SCAN or might become so, and the hybrid hasn't tested any other charge. The valence-band top is the perfect cell's highest level, moved by r²SCAN's step from its k-point to the true top, and the gap of 2.4 eV is DD-RSH-CAM's by our DFT code. DD-RSH-CAM's share of exact exchange falls from 100% at short range to 16% at long range, which is the inverse of the crystal's electronic permittivity, and is half way between at 0.3 Å.", "As the Fermi level rises through the gap, the defect's charge goes from +1 to 0. (+1/0) is shallow: no deeper state of its electron was found, and a hydrogen-like model with a calculated band mass of 0.14 free-electron masses binds it by roughly 0.016 eV. No negative state was found to be stable in the gap.", "Counting from the valence-band top, the study from r²SCAN's energies, in HSE06's gap of 2.1 eV, has (+1/0) shallow, about 0.016 eV from the conduction-band bottom by a hydrogen-like model.", "At a charge of +1, it has 4 N at 1.79 Å, where Ga had 4 N at 1.97 Å.", "In DD-RSH-CAM some of the charge is in a band at a charge of 0, so that state is left out.", "At a charge of −1 the extra electrons spread widely from each of the search's usual starting structures that settled in PBEsol, whose conduction band lies too low. So three distorted starting structures were relaxed again at a k-point where that band lies 0.93 eV higher. None gave a settled structure with those electrons localised in the gap. A DX centre isn't ruled out.", "These further numbers aren't settled. A state at a charge of 0 isn't counted, since some of the charge is in a band. If it is counted, then by DD-RSH-CAM's own states, at +1 and 0, (+1/0) lies 0.76 eV inside the conduction band. The energy of so spread an electron depends on the cell. At its one k-point, the perfect crystal's lowest empty level lies 1.32 eV above the conduction-band bottom, and the electron gains up to 0.31 eV by exchange with itself."]}, "run_times": {"this_property": ["Our DFT code, r²SCAN DFPT permittivity and Born charges with their ground state (8 atoms, 256 k-points, further k-points of its own for the field's response): 35 s on 4 vCPUs (AMD EPYC).", "Our DFT code, RPA@r²SCAN dielectric matrix at one q-point with its ground state (8 atoms, 4 k-points, 887 empty bands, 150 eV screening cutoff): 12 s on 4 vCPUs (Intel Xeon).", "Our DFT code, DD-RSH-CAM single point (8 atoms, 128 k-points): 10 s on 16 vCPUs (AMD EPYC).", "Our DFT code, r²SCAN single point (8 atoms, 5×5×5 k-mesh): 5 s on 4 vCPUs (Intel Xeon Platinum 8375C).", "Our DFT code, HSE06 single point (8 atoms, 128 k-points): 11 s on 16 vCPUs (AMD EPYC).", "Our DFT code, r²SCAN single point with band energies (8 atoms, 256 k-points, bands at 4 k-points): 3 s on 4 vCPUs (Intel Xeon 6975P-C).", "Our DFT code, r²SCAN DFPT Γ-point phonons, permittivity and Born charges with their ground state (8 atoms, 256 k-points, further k-points of its own for the field's response): 55 s on 4 vCPUs (Intel Xeon 6975P-C).", "pydefect, finite-size charge corrections, 9 runs: 2 s each on 4 vCPUs (AMD EPYC), summing to 18 s.", "Its runs, timed or not, include those on the perfect crystal, and the semilocal search for the defect's structures."]}}